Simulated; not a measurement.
{"title": "A matched pair for the selective deposition of Mo: MoO₂Cl₂, with SiMe₂(C₂H₄CF₃)(NMe₂) as the inhibitor, on Mo(110) and on SiO₂", "precursor": "MoO₂Cl₂ [dichlorodioxomolybdenum]", "inhibitor": "SiMe₂(C₂H₄CF₃)(NMe₂) [(dimethylamino)dimethyl(3,3,3-trifluoropropyl)silane]", "series": ["Selective deposition: MoO₂Cl₂ [dichlorodioxomolybdenum], after each inhibitor, on two surfaces. The first is bare Mo(110), and the second is amorphous SiO₂ with 4.1 OH per nm²"], "method": "Plane-wave PAW DFT, on periodic slabs. Learned potentials quenched any glass and proposed the poses and paths, and r²SCAN+rVV10 refined the lowest, so it gives the structures, bond lengths and charges. The other functionals' energies are single points on those structures, with hybrids only where the slab has a gap. A lower pose or path may exist, and only a few sorts of first reaction were searched. On a layer those were up to three sorts at what is left of the surface, and one attack on the inhibitor.", "known_errors": "Such calculations failed our test of whether they predict a measured selectivity. A kinetic rule, which we fixed beforehand, turned their energies into a call of growth on one surface, on the other, or with no selectivity. It was right for 22 of 50 published cases (44%), where always saying “no selectivity” is right for 25. Of the 25 selective cases it got 6 and had 3 backwards, and it called 9 of the other 25 selective. Where all the functionals agreed it was right for 19 of 38. On 24 further cases it got 11, as does that same guess. This tests the slabs, the energies and that rule together, and says nothing of any one energy's accuracy. The simpler comparisons of rates that are given here weren't tested themselves, and neither they nor the methods' agreement should be read as a forecast of whether or where a film grows. Each surface is one small, ideal patch, which is taken to stay as it is. A rate is that of the most reactive site that was found, however scarce, so a face with few such sites can seem as reactive as one with many. Steps, grain boundaries, dirt, later reactions, the precursor's decomposition in the gas and the growth of nuclei are left out, so a ratio of first steps' rates isn't a film's selectivity. This method's transition states missed our check against measurements: r²SCAN+rVV10 put 18 of 19, mostly of small molecules on silicon and metals, lower against the gas than experiments do, and was off by 0.38 eV on average (76% of their mean size, or 3.7 decades in a rate at 250 °C), and rev-vdW-DF2 by 0.30 eV (59%). A second check judged r²SCAN+rVV10's mean errors by pass marks that we fixed beforehand. Its measurements are mostly of small molecules, and its desorptions mostly of weakly bound ones, near 200 K. The 55 free-energy barriers to desorption from metals were 22% off, mostly too high, which passes, but is no better than guessing one value for all (rev-vdW-DF2 was 30% off, mostly too low, and misses). Without Au and Ag r²SCAN+rVV10's error is 32%, which would miss. The 31 on bare oxides and graphite were 18% off, which passes (rev-vdW-DF2 was 29% off, and misses). The 20 prefactors of desorption were 1.5 decades off, mostly too high, which only just passes, but is no better than guessing one value for all. The 16 free-energy barriers to a first reaction on metals were 26% off, mostly too low, which misses (rev-vdW-DF2 was 26% off, mostly too low, and misses). The 14 free-energy barriers to a layer's decomposition on metals were 51% off, mostly too high, which misses, and is no better than guessing one value for all (rev-vdW-DF2 was 50% off, and misses). The worst was four times too high, in a perfect layer that left its fragments no free site, and 3 more layers gave no value. The 10 chances that a precursor reacts at a collision were 4.2 decades off, too high in 8, which misses, and is no better than guessing one value for all (rev-vdW-DF2 was 4.0 decades off, too high in 8, and misses). About half of those references are our estimates from the dose that saturates a face, whereas the calculation is for its best site. The 12 chances that H₂ or CH₄ reacts at a collision with a metal were 1.6 decades off, too high in 12, which passes (rev-vdW-DF2 was 1.0 decades off, too high in 10, and passes). The 43 full layers' densities were 27% off, which misses. On metals the outcome was right for 42 of 43 molecules that react on heating, and 18 of 27 that leave whole, which misses. Another 5 of its slowest cases hadn't ended. No rate was checked for a precursor of Mo, Ru or Hf, on a native oxide, or for any precursor on a layer. The SiO₂ slab isn't in its lowest form. The values here count from the slab as it was prepared, unless they say otherwise.", "definitions": "Energies are electronic ones, in eV, with no zero-point term. A binding energy, a top and a reaction energy count from the surface and the molecule apart, and are negative where they lie lower. A reaction's top is its highest saddle, or what stands in for one, and its products may lie higher still. Its barrier is that top above the whole molecule's bound state, as it's given. No barrier was searched between that state and the gas or a path's start, so the desorption barrier is taken as the binding's size. A reaction's values are those of the site where its path was followed, and its product may lie lower at another. A table of the fastest reaction's rates takes each method's own fastest at each temperature. But on a layer each reaction's way in from the gas was followed too, and gives the top where it's the harder step. A layer's loss counts from the intact layer, with any co-reactant apart. It's that of one of the better-held molecules, so a weaker one may go sooner, and the last ones later. A method that has no value for it is given r²SCAN+rVV10's in the fates. Those and the uptakes are a freshly dosed layer's, before any co-reactant. A star marks what is bound to the surface, and ·H a molecule or ligand that has taken up a hydrogen.", "rates": {"about": "Rates are by transition-state theory, from each named method's energies on r²SCAN+rVV10's structures, with a value for each temperature. The spread is the range of the methods' logarithms. rev-vdW-DF2 and optB88-vdW are close kin, so their agreement shows little. Gases are ideal, with their translation, rigid rotation, symmetry number and spin. Calculated vibrations are r²SCAN+rVV10's harmonic ones, of the whole molecule and of the surface's light atoms that it engages. A small imaginary one counts as real, and any under 50 cm⁻¹ is raised to that. Vibrations from the clean face are r²SCAN+rVV10's harmonic ones for the same sort of state without the inhibitor, so they leave out any entropy that crowding takes. Estimated vibrations come from a rule of ours, which turns a gas's rigid motions into soft vibrations and is fitted to calculated ones, so their prefactors are only typical ones. On 919 calculated states, most of them outside that fit, it misses the free energy's thermal part by 12% on average (about 13-fold in a rate at 280 °C), and by far more with bulky ligands, so it's shifted to match a like calculated state where there is one. Every site is taken to cover 0.2 nm², to match the calculated one, to ignore its neighbours and to trap each molecule that strikes it while it's empty. Desorption follows from that by detailed balance. “At once” marks a constant over kT/h, about 10¹³ s⁻¹, where this theory fails and no spread is given. A reaction's rate is how fast an unreacted site is converted for good, if that were its only reaction. A product can fall back until its by-product leaves, or until a further step uses it up, which is assumed to take a second. Only the time that a site spends unreacted is counted, so a rate can exceed that step's. A reaction with no barrier, whose product lies below the bound molecule, is taken straight from the gas, with no wait as that molecule, so its rate is an upper limit. A layer's group that leaves as a molecule counts as lost only once it's in the gas. An H atom that splits off an arriving molecule on a metal is assumed not to return. The rate includes the wait for a molecule, so it can't exceed the collisions, and methods that all reach that limit may still differ on the barrier. Tunnelling, other conformers and a weakly bound molecule's free gliding are left out, so the spread isn't the whole error. These are single steps on an ideal face, and not rates of growth.", "celsius": [250, 400, 550], "pressures_Pa": {"precursor": 10, "inhibitor": 100}}, "surfaces": {"Mo(110)": {"is": "bare Mo(110)", "work_function_eV": {"r²SCAN+rVV10": 4.74}}, "SiO₂": {"is": "amorphous SiO₂ with 4.1 OH per nm²", "note": "This is one patch of 1.5 nm² of one glass, whose sites differ from each other and from other patches'. It has strained small rings, and hollows about 5 Å deep.", "slab's_band_edges_from_the_vacuum_eV": {"r²SCAN+rVV10": {"highest_filled": -8.15, "lowest_empty": -1.93}, "HSE06-D3(BJ)": {"highest_filled": -9.09, "lowest_empty": -1.75}}}}, "precursor_on_the_clean_surfaces": {"Mo(110)": {"cell": "1.12 nm², 64 atoms before the gas, 3×3 k-points and 540 eV", "doubts": ["Some of these results are doubtful; see the notes after them."], "whole_molecule": {"held_by": "4 bonds between its Mo and the face's Mo, 4 bonds between its O and the face's Mo and 5 bonds between its Cl and the face's Mo", "shortest_distances_Å": {"its Mo to the face's Mo": 2.39, "its O to the face's Mo": 1.91, "its Cl to the face's Mo": 2.51}, "its_most_stretched_bond": "Mo–Cl, by 27%", "bader_charge_of_the_bound_molecule_e": -2.42, "binding_energy_eV": {"r²SCAN+rVV10": -5.06, "rev-vdW-DF2": -4.54, "optB88-vdW": -4.52, "spread": "0.54 eV (11%)"}, "vibrations": "calculated", "desorption": {"log10_prefactor_per_second_at_400_C": 17.6, "log10_rate_constant_per_second": {"r²SCAN+rVV10": [-30.1, -19.5, -12.7], "rev-vdW-DF2": [-25.1, -15.5, -9.5], "optB88-vdW": [-24.9, -15.4, -9.4], "spread": [5.2, 4.1, 3.3]}}}, "fastest_reaction_by_r²SCAN+rVV10_at_400_C": {"equation": "MoO₂Cl₂ → MoO₂Cl* + Cl*", "doubts": ["Some of these results are doubtful; see the notes after them."], "sort": "scission of its Mo–Cl bond", "bader_charge_of_the_gas's_atoms_at_its_end_e": -2.71, "reaction_energy_eV": {"r²SCAN+rVV10": -5.98, "rev-vdW-DF2": -5.35, "optB88-vdW": -5.3, "spread": "0.68 eV (11%)"}, "vibrations": "calculated", "notes_on_the_results": {"doubts": ["No barrier was found on the path to its product, so its rate is an upper limit.", "Its reaction energy is that of a lower form of the product, to which no way was calculated."]}}, "log10_rate_of_the_fastest_reaction_per_site_per_second": {"r²SCAN+rVV10": [4.2, 4.2, 4.1], "rev-vdW-DF2": [4.2, 4.2, 4.1], "optB88-vdW": [4.2, 4.2, 4.1], "spread": [0.0, 0.0, 0.0]}, "other_reactions": [{"equation": "MoO₂Cl₂ → MoOCl* + O* + Cl*, in which further bonds part too", "doubts": ["Some of these results are doubtful; see the notes after them."], "r²SCAN+rVV10": {"top_eV": -5.16, "reaction_energy_eV": -6.15}, "notes_on_the_results": {"doubts": ["Another proposed path, which might be lower, came to nothing in DFT.", "One of its bonds parts where no saddle was located, so its saddle is that of another stage.", "Bonds other than its own changed too, and the energies include that."]}}], "notes_on_the_results": {"doubts": ["The bound molecule has a bond far longer than in the gas (Mo–Cl, by 27%), so it's only loosely called whole.", "The single point of the bound molecule has a force of 0.18 eV/Å, where the run that made its structure had 0.02. That run had no spin, and the single point has moments."]}}, "SiO₂": "It isn't given here."}, "inhibitor_on_the_clean_surfaces": {"Mo(110)": {"cell": "1.12 nm², 64 atoms before the gas, 3×3 k-points and 570 eV", "whole_molecule": {"held_by": "1 bond between its N and the face's Mo", "shortest_distances_Å": {"its N to the face's Mo": 2.45}, "its_most_stretched_bond": "Si–N, by 5%", "bader_charge_of_the_bound_molecule_e": -0.18, "binding_energy_eV": {"r²SCAN+rVV10": -1.48, "rev-vdW-DF2": -1.21, "optB88-vdW": -1.33, "spread": "0.27 eV (18%)"}, "vibrations": "calculated", "desorption": {"log10_prefactor_per_second_at_400_C": 19.5, "log10_rate_constant_per_second": {"r²SCAN+rVV10": [5.9, 8.9, 10.9], "rev-vdW-DF2": [8.5, 11.0, 12.5], "optB88-vdW": [7.3, 10.1, 11.8], "spread": [2.6, 2.1, 1.6]}}}, "fastest_reaction_by_r²SCAN+rVV10_at_400_C": {"equation": "SiMe₂(C₂H₄CF₃)(NMe₂) → C₇H₁₅F₃NSi* + H*, by C–H scission", "doubts": ["Some of these results are doubtful; see the notes after them."], "sort": "scission of one of its C–H bonds", "lengths_at_its_top_Å": {"C–H, parting": 1.48}, "bader_charge_of_the_gas's_atoms_at_its_end_e": -1.12, "barrier_eV": {"r²SCAN+rVV10": 0.45, "rev-vdW-DF2": 0.43, "optB88-vdW": 0.51, "spread": "0.08 eV (18%)"}, "top_eV": {"r²SCAN+rVV10": -1.03, "rev-vdW-DF2": -0.78, "optB88-vdW": -0.82, "spread": "0.25 eV (24%)"}, "reaction_energy_eV": {"r²SCAN+rVV10": -2.33, "rev-vdW-DF2": -2.0, "optB88-vdW": -2.01, "spread": "0.33 eV (14%)"}, "vibrations": "calculated", "log10_prefactor_per_second_at_400_C": 12.5, "notes_on_the_results": {"doubts": ["By r²SCAN+rVV10 at 400 °C its H could return within a second, so its rate holds only if that H is carried off."]}}, "log10_rate_of_the_fastest_reaction_per_site_per_second": {"r²SCAN+rVV10": [5.2, 5.1, 4.6], "rev-vdW-DF2": [5.2, 4.3, 3.2], "optB88-vdW": [5.2, 4.5, 3.5], "spread": [0.0, 0.8, 1.4]}, "other_reactions": [{"equation": "SiMe₂(C₂H₄CF₃)(NMe₂) → SiMe₂(C₂H₄CF₃)* + NMe₂*", "doubts": ["Some of these results are doubtful; see the notes after them."], "r²SCAN+rVV10": {"reaction_energy_eV": -2.57}, "notes_on_the_results": {"doubts": ["No path was found.", "On its path the molecule comes near its periodic image, so the values include that contact."]}}]}, "SiO₂": {"cell": "1.45 nm², 101 atoms before the gas, 1×1 k-points and 570 eV", "whole_molecule": {"held_by": "1 hydrogen bond between its N and the face's H", "shortest_distances_Å": {"its N to the face's H": 1.52}, "its_most_stretched_bond": "Si–N, by 3%", "bader_charge_of_the_bound_molecule_e": 0.12, "binding_energy_eV": {"r²SCAN+rVV10": -1.16, "rev-vdW-DF2": -1.11, "optB88-vdW": -1.39, "HSE06-D3(BJ)": -1.23, "ωB97M-V": -1.12, "spread": "0.28 eV (24%)"}, "vibrations": "calculated", "desorption": {"log10_prefactor_per_second_at_400_C": 19.3, "log10_rate_constant_per_second": {"r²SCAN+rVV10": [9.1, 11.4, 12.8], "rev-vdW-DF2": [9.6, 11.7, 13.1], "optB88-vdW": [6.9, 9.6, 11.4], "HSE06-D3(BJ)": [8.4, 10.9, 12.4], "ωB97M-V": [9.5, 11.7, 13.1], "spread": [2.7, 2.1, 1.7]}}}, "fastest_reaction_by_r²SCAN+rVV10_at_400_C": {"equation": "O–H* + SiMe₂(C₂H₄CF₃)(NMe₂) → O–SiMe₂(C₂H₄CF₃)* + HNMe₂", "doubts": ["Some of these results are doubtful; see the notes after them."], "sort": "exchange of its NMe₂ with the face's O–H", "lengths_at_its_top_Å": {"O–H, parting": 2.17, "H–N, forming": 1.02, "Si–O, forming": 1.88}, "barrier_eV": {"r²SCAN+rVV10": 0.47, "rev-vdW-DF2": 0.6, "optB88-vdW": 0.58, "HSE06-D3(BJ)": 0.69, "ωB97M-V": 0.44, "spread": "0.25 eV (53%)"}, "top_eV": {"r²SCAN+rVV10": -0.69, "rev-vdW-DF2": -0.51, "optB88-vdW": -0.81, "HSE06-D3(BJ)": -0.54, "ωB97M-V": -0.67, "spread": "0.30 eV (43%)"}, "reaction_energy_with_the_by_product_in_the_gas_eV": {"r²SCAN+rVV10": -1.16, "rev-vdW-DF2": -1.03, "optB88-vdW": -1.25, "HSE06-D3(BJ)": -1.15, "ωB97M-V": -1.16, "spread": "0.22 eV (19%)"}, "desorption_barrier_of_the_by_product_eV": {"r²SCAN+rVV10": 0.45, "rev-vdW-DF2": 0.43, "optB88-vdW": 0.58, "HSE06-D3(BJ)": 0.48, "ωB97M-V": 0.48, "spread": "0.15 eV (33%)"}, "vibrations": "calculated", "log10_prefactor_per_second_at_400_C": 11.7, "notes_on_the_results": {"doubts": ["Its saddle is very loose, or another motion's."]}}, "log10_rate_of_the_fastest_reaction_per_site_per_second": {"r²SCAN+rVV10": [2.1, 1.0, 0.4], "rev-vdW-DF2": [0.4, -0.3, -0.7], "optB88-vdW": [3.3, 2.0, 1.1], "HSE06-D3(BJ)": [0.8, 0.0, -0.5], "ωB97M-V": [2.0, 1.0, 0.3], "spread": [2.9, 2.3, 1.8]}}}, "inhibitor_layers": {"Mo(110)": {"form": "a layer of SiC₇H₁₅NF₃ from SiMe₂(C₂H₄CF₃)(NMe₂), held by C–Mo and N–Mo bonds (SiMe₂(C₂H₄CF₃)(NMe₂) → SiC₇H₁₅NF₃* + ½ H₂)", "molecules_in_the_cell": 3, "molecules_per_nm2": 2.0, "height_Å": 6.6, "bonds_to_the_face": {"C–Mo": {"for_each_molecule": 2.3, "mean_Å": 2.36}, "N–Mo": {"for_each_molecule": 1.0, "mean_Å": 2.44}}, "share_of_the_face_hidden_from_above": 0.94, "widest_opening_from_above_Å": 1.2, "widest_opening_with_one_missing_Å": 4.6, "energy_of_adding_the_first_eV": {"r²SCAN+rVV10": -1.74, "rev-vdW-DF2": -1.51, "optB88-vdW": -1.52, "spread": "0.23 eV (13%)"}, "loss_by_heat": {"equation": "C₇H₁₅F₃NSi* → CH₂* + C₆H₁₃F₃NSi*", "doubts": ["Only the scission of one of each molecule's Si–C bonds was searched. Its other bonds may part far sooner.", "Some of these results are doubtful; see the notes after them."], "top_eV": {"r²SCAN+rVV10": 0.33, "rev-vdW-DF2": 0.31, "optB88-vdW": 0.4, "spread": "0.09 eV (27%)"}, "reaction_energy_eV": {"r²SCAN+rVV10": -0.35, "rev-vdW-DF2": -0.25, "optB88-vdW": -0.12, "spread": "0.23 eV (66%)"}, "vibrations": "calculated and estimated", "log10_rate_of_crossing_its_top_per_molecule_per_second": {"r²SCAN+rVV10": [10.0, 10.7, 11.1], "rev-vdW-DF2": [10.2, 10.8, 11.2], "optB88-vdW": [9.4, 10.2, 10.7], "spread": [0.8, 0.6, 0.5]}, "notes_on_the_results": {"doubts": ["By r²SCAN+rVV10 at 400 °C its product mostly falls back, so its rate of crossing is an upper limit on its decomposing by this path.", "In C₇H₁₅F₃NSi* → CH₂* + C₆H₁₃F₃NSi* nothing was followed to the gas. Its products lie where the path ended, which may be far above their lowest places. So the molecule may decompose nearly as fast as it crosses that top."]}}}, "SiO₂": {"form": "a layer of SiC₅H₁₀F₃ from SiMe₂(C₂H₄CF₃)(NMe₂), held by Si–O bonds, in place of some of the face's H (SiMe₂(C₂H₄CF₃)(NMe₂) + H* → SiC₅H₁₀F₃* + C₂H₇N)", "molecules_in_the_cell": 3, "molecules_per_nm2": 2.1, "height_Å": 4.1, "bonds_to_the_face": {"Si–O": {"for_each_molecule": 1.0, "mean_Å": 1.67}}, "share_of_the_face_hidden_from_above": 0.83, "widest_opening_from_above_Å": 3.3, "widest_opening_with_one_missing_Å": 5.6, "face's_protons_left_in_the_cell": {"O–H": 3}, "energy_of_adding_the_first_eV": {"r²SCAN+rVV10": -1.22, "rev-vdW-DF2": -1.13, "optB88-vdW": -1.36, "HSE06-D3(BJ)": -1.28, "ωB97M-V": -1.24, "spread": "0.23 eV (19%)"}, "loss_by_heat": {"equation": "C₅H₁₀F₃OSi* + H* → C₅H₁₁F₃OSi", "reaction_energy_with_the_by_product_in_the_gas_eV": {"r²SCAN+rVV10": 2.99, "rev-vdW-DF2": 2.67, "optB88-vdW": 3.17, "HSE06-D3(BJ)": 2.9, "ωB97M-V": 3.04, "spread": "0.50 eV (17%)"}, "vibrations": "calculated", "log10_rate_per_molecule_per_second": {"r²SCAN+rVV10": [-8.3, -2.2, 1.5], "rev-vdW-DF2": [-5.3, 0.1, 3.1], "optB88-vdW": [-10.0, -3.5, 0.6], "HSE06-D3(BJ)": [-7.5, -1.6, 2.0], "ωB97M-V": [-8.8, -2.6, 1.3], "spread": [4.7, 3.6, 2.5]}, "notes_on_the_results": {"doubts": ["Its energy rises all the way to its products, with no transition state."]}}}}, "precursor_on_a_full_layer": {"Mo(110)": {"note": "These take the layer as given, though r²SCAN+rVV10 doesn't show it to stay at 250 or 400 or 550 °C.", "cell": "1.54 nm², with 169 atoms in the slab and its layer, 2×2 k-points and a cutoff of 570 eV", "doubts": ["Some of these results are doubtful; see the notes after them."], "not_searched": ["No further reaction was searched, since in the learned potential the precursor reacts freely with the face itself."], "whole_molecule": {"held_by": "the charge that it has traded with the surface, with no bond or hydrogen bond, going by distances", "shortest_distances_Å": {"its Mo to an inhibitor's H": 2.94}, "height_of_its_Mo_above_the_undisturbed_layer's_highest_heavy_atom_Å": -1.0, "bader_charge_of_the_bound_molecule_e": -0.47, "binding_energy_eV": {"r²SCAN+rVV10": -0.85, "rev-vdW-DF2": -0.71, "optB88-vdW": -0.93, "spread": "0.22 eV (26%)"}, "vibrations": "estimated", "desorption": {"log10_prefactor_per_second_at_400_C": 16.4, "log10_rate_constant_per_second": {"r²SCAN+rVV10": [9.6, 11.2, 12.1], "rev-vdW-DF2": [11.0, 12.2, 13.0], "optB88-vdW": [8.8, 10.6, 11.6], "spread": [2.2, 1.6, 1.4]}}}, "fastest_reaction_by_r²SCAN+rVV10_at_400_C": {"equation": "MoO₂Cl₂ → MoO₂Cl* + Cl*", "doubts": ["Some of these results are doubtful; see the notes after them."], "sort": "scission of its Mo–Cl bond", "reaction_energy_eV": {"r²SCAN+rVV10": -5.18, "rev-vdW-DF2": -4.55, "optB88-vdW": -4.63, "spread": "0.63 eV (12%)"}, "vibrations": "from the clean face and estimated", "notes_on_the_results": {"doubts": ["No barrier was found on the path to its product, so its rate is an upper limit.", "That nothing hinders its way from the gas is the learned potential's finding alone.", "The search moved inhibitors by up to 2.7 Å across the face, and the energies include that. No barrier to those moves was calculated, so the layer may block more than this shows.", "Other bonds changed too, or an inhibitor was pushed up, and the energies include that."]}}, "log10_rate_of_the_fastest_reaction_per_site_per_second": {"r²SCAN+rVV10": [4.2, 4.2, 4.1], "rev-vdW-DF2": [4.2, 4.2, 4.1], "optB88-vdW": [4.2, 4.2, 4.1], "spread": [0.0, 0.0, 0.0]}, "notes_on_the_results": {"doubts": ["The bound precursor is partly or wholly an ion, with no bond to the face or the layer. Such ions repel, so this binding holds only for about one to a cell, and doesn't show that they would fill the sites. No hybrid checked that transfer of charge, which semilocal functionals tend to overstate."]}}, "SiO₂": {"note": "These take the layer as given, though r²SCAN+rVV10 doesn't show it to stay at 550 °C.", "cell": "1.45 nm², with 155 atoms in the slab and its layer, 1×1 k-points and a cutoff of 570 eV", "whole_molecule": {"held_by": "no bond or hydrogen bond, going by distances", "shortest_distances_Å": {"its Mo to an inhibitor's F": 3.17}, "height_of_its_Mo_above_the_undisturbed_layer's_highest_heavy_atom_Å": -0.8, "bader_charge_of_the_bound_molecule_e": 0.02, "binding_energy_eV": {"r²SCAN+rVV10": -0.55, "rev-vdW-DF2": -0.44, "optB88-vdW": -0.67, "HSE06-D3(BJ)": -0.55, "ωB97M-V": -0.54, "spread": "0.23 eV (42%)"}, "vibrations": "estimated", "desorption": {"log10_rate_constant_per_second": {"r²SCAN+rVV10": [12.5, "at once", "at once"], "rev-vdW-DF2": ["at once", "at once", "at once"], "optB88-vdW": [11.4, 12.5, 13.2], "HSE06-D3(BJ)": [12.5, "at once", "at once"], "ωB97M-V": [12.6, "at once", "at once"]}}}, "fastest_reaction_by_r²SCAN+rVV10_at_400_C": {"equation": "O–H* + MoO₂Cl₂ → O–MoO₂Cl* + HCl", "doubts": ["Some of these results are doubtful; see the notes after them."], "sort": "exchange of its Cl with the face's O–H", "lengths_at_its_top_Å": {"O–H, parting": 1.62, "H–Cl, forming": 1.34, "Mo–O, forming": 1.92}, "barrier_eV": {"r²SCAN+rVV10": 0.86, "rev-vdW-DF2": 0.94, "optB88-vdW": 0.89, "HSE06-D3(BJ)": 0.87, "ωB97M-V": 0.84, "spread": "0.10 eV (12%)"}, "top_eV": {"r²SCAN+rVV10": 0.31, "rev-vdW-DF2": 0.5, "optB88-vdW": 0.22, "HSE06-D3(BJ)": 0.32, "ωB97M-V": 0.3, "spread": "0.28 eV (90%)"}, "reaction_energy_with_the_by_product_in_the_gas_eV": {"r²SCAN+rVV10": 0.49, "rev-vdW-DF2": 0.61, "optB88-vdW": 0.39, "HSE06-D3(BJ)": 0.43, "ωB97M-V": 0.41, "spread": "0.22 eV (45%)"}, "desorption_barrier_of_the_by_product_eV": {"r²SCAN+rVV10": 0.33, "rev-vdW-DF2": 0.26, "optB88-vdW": 0.35, "HSE06-D3(BJ)": 0.27, "ωB97M-V": 0.31, "spread": "0.09 eV (27%)"}, "vibrations": "calculated and estimated", "log10_prefactor_per_second_at_400_C": 11.6, "notes_on_the_results": {"doubts": ["Its saddle wasn't followed down to the reactants and the products."]}}, "log10_rate_of_the_fastest_reaction_per_site_per_second": {"r²SCAN+rVV10": [-4.1, -3.4, -2.9], "rev-vdW-DF2": [-5.9, -4.8, -4.1], "optB88-vdW": [-3.2, -2.7, -2.3], "HSE06-D3(BJ)": [-4.2, -3.5, -3.0], "ωB97M-V": [-4.0, -3.3, -2.9], "spread": [2.7, 2.1, 1.8]}, "other_reactions": [{"equation": "O–[C₅H₁₀F₃Si]* + MoO₂Cl₂ → O–MoOCl₂(O[C₅H₁₀F₃Si])*, where the inhibitor's group is in square brackets", "doubts": ["Some of these results are doubtful; see the notes after them."], "r²SCAN+rVV10": {"top_eV": 1.29, "reaction_energy_eV": -0.36}, "notes_on_the_results": {"doubts": ["At 400 °C its product mostly falls back.", "Its saddle wasn't followed down to the reactants and the products."]}}]}}, "precursor_on_a_layer_with_one_molecule_missing": {"Mo(110)": {"note": "These take the layer as given, though r²SCAN+rVV10 doesn't show it to stay at 250 or 400 or 550 °C.", "cell": "1.54 nm², with 142 atoms in the slab and its layer, 2×2 k-points and a cutoff of 570 eV", "not_searched": ["No further reaction was searched, since in the learned potential the precursor reacts freely with the face itself."], "whole_molecule": {"held_by": "bonding of its Mo to the face's Mo, bonding of its O to the face's Mo and bonding of its Cl to the face's Mo", "shortest_distances_Å": {"its Mo to the face's Mo": 2.48}, "height_of_its_Mo_above_the_undisturbed_layer's_highest_heavy_atom_Å": -4.3, "bader_charge_of_the_bound_molecule_e": -2.58, "binding_energy_eV": {"r²SCAN+rVV10": -5.57, "rev-vdW-DF2": -5.02, "optB88-vdW": -5.06, "spread": "0.55 eV (10%)"}, "vibrations": "estimated", "desorption": {"log10_prefactor_per_second_at_400_C": 18.2, "log10_rate_constant_per_second": {"r²SCAN+rVV10": [-34.5, -22.7, -15.3], "rev-vdW-DF2": [-29.1, -18.6, -11.9], "optB88-vdW": [-29.5, -18.9, -12.2], "spread": [5.4, 4.1, 3.4]}}}, "fastest_reaction_by_r²SCAN+rVV10_at_400_C": {"equation": "MoO₂Cl₂ → MoO₂Cl* + Cl*", "doubts": ["Some of these results are doubtful; see the notes after them."], "sort": "scission of its Mo–Cl bond", "reaction_energy_eV": {"r²SCAN+rVV10": -5.45, "rev-vdW-DF2": -4.83, "optB88-vdW": -4.87, "spread": "0.62 eV (11%)"}, "vibrations": "from the clean face and estimated", "notes_on_the_results": {"doubts": ["No barrier was found on the path to its product. By r²SCAN+rVV10 at 400 °C its product mostly falls back, so its rate rests on the assumed further step, and would be higher if that is quicker, as when its parts move apart on the metal or one of them desorbs.", "That nothing hinders its way from the gas is the learned potential's finding alone."]}}, "log10_rate_of_the_fastest_reaction_per_site_per_second": {"r²SCAN+rVV10": [-1.2, -0.9, -0.7], "rev-vdW-DF2": [-0.8, -0.6, -0.5], "optB88-vdW": [0.0, 0.0, 0.0], "spread": [1.2, 0.9, 0.7]}, "other_reactions": [{"equation": "MoO₂Cl₂ → its products* (Mo–Cl parted)", "doubts": ["Some of these results are doubtful; see the notes after them."], "r²SCAN+rVV10": {"reaction_energy_eV": -5.42}, "notes_on_the_results": {"doubts": ["No barrier was found.", "At 400 °C its product mostly falls back.", "That nothing hinders its way from the gas is the learned potential's finding alone."]}}]}, "SiO₂": {"note": "These take the layer as given, though r²SCAN+rVV10 doesn't show it to stay at 550 °C.", "cell": "1.45 nm², with 137 atoms in the slab and its layer, 1×1 k-points and a cutoff of 570 eV", "whole_molecule": {"held_by": "bonding of its Mo to the face's O and hydrogen bonding of its O to the face's H", "shortest_distances_Å": {"its O to the face's H": 1.87, "its Mo to the face's O": 2.54}, "height_of_its_Mo_above_the_undisturbed_layer's_highest_heavy_atom_Å": -3.0, "bader_charge_of_the_bound_molecule_e": -0.02, "binding_energy_eV": {"r²SCAN+rVV10": -0.78, "rev-vdW-DF2": -0.62, "optB88-vdW": -0.86, "HSE06-D3(BJ)": -0.87, "ωB97M-V": -0.79, "spread": "0.25 eV (32%)"}, "vibrations": "estimated", "desorption": {"log10_prefactor_per_second_at_400_C": 18.9, "log10_rate_constant_per_second": {"r²SCAN+rVV10": [11.4, 13.1, "at once"], "rev-vdW-DF2": [12.8, "at once", "at once"], "optB88-vdW": [10.6, 12.5, "at once"], "HSE06-D3(BJ)": [10.4, 12.3, "at once"], "ωB97M-V": [11.2, 13.0, "at once"], "spread": [2.4, null, null]}}}, "fastest_reaction_by_r²SCAN+rVV10_at_400_C": {"equation": "O–H* + MoO₂Cl₂ → O–MoO₂Cl* + HCl", "sort": "exchange of its Cl with the face's O–H", "lengths_at_its_top_Å": {"O–H, parting": 1.25, "H–Cl, forming": 1.53, "Mo–O, forming": 1.94}, "barrier_eV": {"r²SCAN+rVV10": 0.81, "rev-vdW-DF2": 0.84, "optB88-vdW": 0.89, "HSE06-D3(BJ)": 0.91, "ωB97M-V": 0.95, "spread": "0.14 eV (17%)"}, "top_eV": {"r²SCAN+rVV10": 0.03, "rev-vdW-DF2": 0.22, "optB88-vdW": 0.03, "HSE06-D3(BJ)": 0.04, "ωB97M-V": 0.16, "spread": "0.19 eV"}, "reaction_energy_with_the_by_product_in_the_gas_eV": {"r²SCAN+rVV10": -0.1, "rev-vdW-DF2": 0.02, "optB88-vdW": -0.17, "HSE06-D3(BJ)": -0.15, "ωB97M-V": -0.18, "spread": "0.20 eV (200%)"}, "desorption_barrier_of_the_by_product_eV": "The products lie under 0.1 eV higher apart than where the path ended, which may be a strained state.", "vibrations": "calculated and estimated", "log10_prefactor_per_second_at_400_C": 13.2}, "log10_rate_of_the_fastest_reaction_per_site_per_second": {"r²SCAN+rVV10": [-1.8, -1.8, -1.7], "rev-vdW-DF2": [-3.6, -3.2, -2.9], "optB88-vdW": [-1.8, -1.8, -1.7], "HSE06-D3(BJ)": [-1.8, -1.8, -1.8], "ωB97M-V": [-3.0, -2.7, -2.5], "spread": [1.8, 1.4, 1.2]}, "other_reactions": [{"equation": "O–[C₅H₁₀F₃Si]* + MoO₂Cl₂ → O–MoOCl₂(O[C₅H₁₀F₃Si])*, where the inhibitor's group is in square brackets", "r²SCAN+rVV10": {"top_eV": 0.87, "reaction_energy_eV": -0.6}, "notes_on_the_results": {"doubts": ["At 400 °C its product mostly falls back."]}}]}}, "comparison": {"about": "These are calculated steps on ideal slabs, and no forecast of whether or where a film grows, even where the methods agree. A rule that we built on such steps called 22 of 50 published cases of selective deposition rightly (44%), where always saying “no selectivity” gets 25. What follows comes from the same states as the rates above. The precursor's uptake is how often an empty site gains it for at least a second. Where the bound molecule stays that long, every collision is assumed to count, less any that a calculated saddle before that state turns back. Otherwise it's the collisions times the chance of its likeliest reaction that leaves its central atom there. It has a range where a product can fall back or carry that atom off, or where the whole molecule, if it ignored its neighbours, would fill most sites but leaves within a second, as the further step that uses that state up takes a second or no time. Where r²SCAN+rVV10 has a by-product leave within that second, its calculated exit is the further step, and gives no range. By our own criterion the inhibitor stays where a lone molecule takes the layer's form within 100 s at 100 Pa, and then can't return to the gas within a second. A form that loses an H to a metal, or an acidic one to a bare metallic nitride's N or a metal's adsorbed O (whose hop to the metal is assumed), stays instead unless it's over 0.2 eV uphill in free energy, with that H adsorbed or gone as H₂ at 0.1 Pa, and always where we lack the H's energy. The layer is then taken to be complete, unless heat removes one of its molecules, or takes one over the top of a scission on a metal (other than a β hydrogen's), within a second, which may only thin it, and the precursor then has no rate. Nor has it where a form that wouldn't last crosses such a top, or loses one of two fragments other than H, sooner than it returns to the gas. Otherwise, where no form stays the surface is taken to be clean, though a few molecules may still break there, and where only another form does, whose layer wasn't calculated, the precursor has no rate. A layer is full by our own cut-off on what a further molecule gains, and a missing molecule's site is as it was before the inhibitor came. Further bonds, cross-links and reactions of a molecule's leftover ligands are left out, and only a few sorts of loss were searched. A form that has given off a by-product is assumed not to return, though on a hydroxylated oxide it might, by taking a neighbouring OH's proton.", "the_inhibitor's_fate": {"Mo(110)": {"note": "These leave out a possible way of decomposing, which wasn't searched.", "r²SCAN+rVV10": ["thins or decomposes", "thins or decomposes", "thins or decomposes"], "rev-vdW-DF2": ["thins or decomposes", "thins or decomposes", "thins or decomposes"], "optB88-vdW": ["thins or decomposes", "thins or decomposes", "thins or decomposes"]}, "SiO₂": {"r²SCAN+rVV10": ["stays", "stays", "thins or decomposes"], "rev-vdW-DF2": ["stays", "thins or decomposes", "thins or decomposes"], "optB88-vdW": ["stays", "stays", "thins or decomposes"], "HSE06-D3(BJ)": ["stays", "stays", "thins or decomposes"], "ωB97M-V": ["stays", "stays", "thins or decomposes"]}}, "at_400_C": {"the inhibitor": "By r²SCAN+rVV10, on Mo(110) the inhibitor thins or decomposes, and on SiO₂ it stays. On Mo(110) the layer's form lasts only if the H that it loses is carried off. On Mo(110) heat breaks up a better-held molecule of the layer in very roughly 10^-11 s (C₇H₁₅F₃NSi* → CH₂* + C₆H₁₃F₃NSi*, -0.3 eV), though its fragments may rejoin. What that leaves can differ from the calculated gap. On SiO₂ heat removes a better-held molecule of the layer in about 10^2 s (C₅H₁₀F₃OSi* + H* → C₅H₁₁F₃OSi, +3.0 eV). What that leaves can differ from the calculated gap. On SiO₂ one more molecule would still lower the free energy, by about 0.7 eV, so a real layer may be denser, and may block better. On SiO₂ no rate is given for the layer's loss by H₂. By rev-vdW-DF2, on SiO₂ it thins or decomposes."}}, "run_times": {"about": "Measured hours of all the calculations that this pair draws on, most of which other records share. A card is a GPU.", "programs": ["dft", "dft", "PET-MAD-S 1.6.0", "dft-python", "simple-dftd3 1.7"], "r²SCAN+rVV10": {"core_hours": 1327.73}, "rev-vdW-DF2": {"core_hours": 155.26}, "optB88-vdW": {"core_hours": 163.57}, "HSE06-D3(BJ)": {"core_hours": 49.27, "card_hours": 0.01}, "ωB97M-V": {"core_hours": 188.76, "card_hours": 0.02}, "searches, and other runs": {"core_hours": 482.76, "card_hours": 0.16}}}